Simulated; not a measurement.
{"formula": "MgIrBr6", "space_group": "C2/m", "property": "Mössbauer parameters", "of": {"nucleus": "193Ir"}, "method": {"name": "r²SCAN+rVV10", "program": "dft", "known_error": "These runs use the DFT code's usual PAW data, as the ground state did."}, "notes": ["The hyperfine field rests on the calculated magnetic order, leaves out its orbital and dipolar parts, which can be as large, and isn't given as a value. It has hardly been tested at this nucleus, and may be several times off.", "Spin–orbit coupling is left out, which can move the gradients at and beside Ir. In our tests it moved some heavy elements' by next to nothing, and Bi's in Bi₂Se₃ by over half.", "The gradients are those of the magnetic state, whose order, uneven filling of the orbitals or slight distortion can give a site a gradient or an asymmetry that the structure's symmetry forbids.", "The gradient at Ir depends on how its open d shell is filled, which spin–orbit coupling, left out here, can change. In our tests on four salts of Fe with nearly degenerate d orbitals, the splittings were mostly 1.6 to 3 times too large.", "The remaining notes are on the crystal's structure and ground state.", "Without a U, the gap in r²SCAN+rVV10 of a compound with moments on an open d shell can be several times too narrow.", "The magnetic orders were compared without spin–orbit coupling, which is strong on Ir, and can change which is lowest.", "r²SCAN+rVV10 can choose the wrong magnetic order, or give one to a crystal that really has none."], "caution": "The crystal's structure or ground state is in some doubt; see the notes after the results.", "structure": {"cell": {"a": 6.459, "b": 11.008, "c": 6.378, "beta": 90.02}, "sites": [["Mg", "2a", 0, 0, 0], ["Ir", "2c", 0, 0, 0.5], ["Br", "4i", 0.3107, 0, 0.2756], ["Br", "8j", 0.1565, 0.1575, 0.7331]], "relaxed_in": "r²SCAN+rVV10", "starting_structure": "a calculated one from the Alexandria database"}, "values": {"sites": {"Ir": {"isomer_shift_mm_per_s": -1.22, "quadrupole_splitting_mm_per_s": -4.09, "Vzz_1e21_V_per_m2": -26.3, "asymmetry": 0.24, "Vzz_axis": "at 88° to its shortest bond (to Br)", "contact_hyperfine_field_T": null}}}, "ground_state": {"method": "r²SCAN+rVV10", "program": "dft", "energy_above_hull_meV_per_atom": 70, "magnetic_order": "antiferromagnetic", "kind_of_order_is_decided_in_this_method": false}, "notes_on_the_results": {"notes": ["The parameters are for atoms at rest. Velocities are for the γ ray of 73 keV. The splitting has the sign of eQVzz, for the ground level's tabulated quadrupole moment Q of +751 mb (Stone, IAEA, INDC(NDS)-0833, 2021).", "At Ir the calculation gives a contact hyperfine field of size 15.5 T.", "By Löwdin's projections in the DFT code, Ir's d orbitals hold 7.60 electrons, and dxy + dx²−y² − (dxz + dyz)/2 − dz² is −0.37, with z along the axis of Vzz. These counts move charge from anions to cations, so they compare only between sites with like neighbours, and to about 0.03 electron. A positive imbalance makes Vzz more positive, but uneven p orbitals, which aren't counted, often outweigh it.", "The isomer shift is against Ir metal, from the density at the nucleus by a straight line that is fitted to the measured shifts of 7 sites. So few sites make the known error itself unsure, and five of them are complex ions, which we calculated in salts of our own choice.", "The remaining notes are on the crystal's structure and ground state.", "The crystal's relaxation moved far from the starting structure.", "The magnetic order is undecided, since the lowest states are too close to rank with confidence.", "We don't give the band gap with spin–orbit coupling, which is in doubt."]}, "run_times": {"this_property": ["r²SCAN+rVV10 single point with electric field gradients (16 atoms, 432 k-points, spin-polarised): 43 s on 16 vCPUs (Intel Xeon).", "r²SCAN+rVV10 single point with electric field gradients on a coarser k-mesh as a check (16 atoms, 192 k-points, spin-polarised): 28 s on 16 vCPUs (Intel Xeon).", "r²SCAN+rVV10 single point (16 atoms, 192 k-points, spin-polarised): 79 s on 16 vCPUs (Intel Xeon).", "Together these used 40 vCPU-minutes."]}}